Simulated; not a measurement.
{"formula": "Cu2InTe3", "space_group": "Imm2", "property": "optical response and colour of a metal", "method": {"name": "r²SCAN+rVV10", "program": "dft", "known_error": "In our tests on 21 metals, its reflectance near 633 nm missed the measured one by 4 percentage points in the median, but by 19 to 28 in copper, TiN and AuAl₂, and in an earlier test by 38 in VN."}, "notes": ["The spectrum is that of independent particles, without local fields or spin–orbit coupling. The free electrons' damping isn't calculated, but taken as 0.1 eV. The transitions between bands are smeared by 0.1 eV, and their lifetimes, which would smooth peaks and dips, are left out.", "A reflectance is a flat surface's at normal incidence, and the colour is that of its mirror reflection in daylight. They and ε are means over polarisations. The film is free-standing and has that mean ε, and the sunlight is AM1.5G. The sphere is far smaller than the wavelength, and a value for a range is a mean over photon energy.", "r²SCAN+rVV10 puts the filled d bands of Cu too high, so any transitions from them begin too low, in a true metal by some tenths of an eV.", "The lowest plasmon is taken as the first energy at which ε₁ rises through zero with an ε₂ under 2, or under 5 if that zero is sharp. The strongest peak of energy loss can lie far higher."], "values": {"unscreened_plasma_energy_of_free_electrons_eV": 3.31, "least_unscreened_plasma_energy_over_polarisations_eV": 2.98, "polarisation_of_plasmon_and_onset": "along a", "lowest_plasmon_eV": 1.41, "interband_onset_eV": null, "width_of_clear_window_above_plasmon_eV": 0.0, "reflectance_percent": {"450 nm": 26, "550 nm": 29, "633 nm": 25, "650 nm": 23}, "permittivity_at_633_nm": {"ε1": 8.0, "ε2": 3.1}, "interband_ε2": {"0.5 eV": 13, "0.75 eV": 16, "1 eV": 5.5, "1.25 eV": 2.5, "1.5 eV": 1.4, "2 eV": 3.5, "3 eV": 5.5, "5 eV": 10}, "colour_CIELAB": {"L*": 60, "a*": -3, "b*": 3, "C*": 4}, "sunlight_absorbed_by_an_opaque_piece_percent": 65, "daylight_through_a_10_nm_film_percent": 55, "width_of_hyperbolic_range_eV": 0.0, "absorption_of_a_small_sphere_in_water_um2_per_um3": {"400 to 700 nm": 9.3, "700 to 1350 nm": 16}, "mean_interband_ε2_from_800_to_2500_nm": 8.1}, "structure": {"cell": {"a": 4.29, "b": 12.881, "c": 6.042}, "sites": [["Cu", "4d", 0, 0.3297, 0], ["In", "2a", 0, 0, 0.0206], ["Te", "2b", 0, 0.5, 0.2182], ["Te", "4d", 0, 0.1808, 0.2759]], "relaxed_in": "r²SCAN+rVV10", "starting_structure": "a calculated one from the Alexandria database"}, "ground_state": {"method": "r²SCAN+rVV10", "program": "dft", "energy_above_hull_meV_per_atom": 2, "magnetic_order": "none"}, "notes_on_the_results": {"notes": ["The free electrons' plasma energy is 3.31 eV (3.6 along a, 3.0 along b and 3.3 along c). The plasmon is given for light polarised along a, where the crystal conducts best. With the transitions between bands, the lowest plasmon lies at 1.41 eV, where that polarisation's ε₁ rises through zero and ε₂, with the free electrons' part, is 1.7. By axis, the lowest plasmons are: 1.41 eV along a, 1.38 eV along b and none under 8 eV (a zero at 1.37 eV is too damped) along c.", "Up to 8 eV, the mean ε₂ of the transitions between bands has local peaks of 21 at 0.6 eV, 6.0 at 2.4 eV and 11 at 5.2 eV. For light polarised along a, the ε₂ of the transitions between bands is already over 1 at 0.3 eV, the lowest energy that is looked at, so no onset is given. It is over 1 at the plasmon, so no clear window, in which it would stay under 1, opens there.", "At 633 nm, depending on the polarisation, it reflects 24% along a, 26% along b and 25% along c, a contrast of 2 points.", "Between 0.5 and 5 eV, a small sphere of it in water absorbs with its most prominent peak at 1.25 eV, where its cross-section for each volume is 41 μm² per μm³ and ε is −3.1 + 2.6i for the polarisation that absorbs most. The sphere's plasmon needs ε₁ near −3.5 and a small ε₂.", "From 5.09 eV to 5.31 eV, ε₁ is negative for one polarisation and positive for another, and that is the widest of several such stretches. But to count as hyperbolic it has to be larger in size than ε₂ in both, and no such range is 0.05 eV wide. Within that stretch it comes nearest at 5.28 eV, where ε is −0.59 + 9.7i along a, 0.74 + 12i along b and 0.14 + 11i along c."]}, "run_times": {"this_property": ["r²SCAN+rVV10 single point with independent-particle optics (6 atoms, 360 k-points, 180-point k-mesh for the optics, 96 bands, k·p interpolation between the k-points): 88 s on 4 vCPUs (AMD EPYC)."]}}